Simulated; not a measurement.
{"formula": "BaAu4Al4", "space_group": "I4/m", "property": "optical response and colour of a metal", "method": {"name": "r²SCAN", "program": "dft", "known_error": "In our tests on 21 metals, its reflectance near 633 nm missed the measured one by 4 percentage points in the median, but by 19 to 28 in copper, TiN and AuAl₂, and in an earlier test by 38 in VN."}, "notes": ["The spectrum is that of independent particles, without local fields or spin–orbit coupling. The free electrons' damping isn't calculated, but taken as 0.1 eV. The transitions between bands are smeared by 0.1 eV, and their lifetimes, which would smooth peaks and dips, are left out.", "A reflectance is a flat surface's at normal incidence, and the colour is that of its mirror reflection in daylight. They and ε are means over polarisations. The film is free-standing and has that mean ε, and the sunlight is AM1.5G. The sphere is far smaller than the wavelength, and a value for a range is a mean over photon energy.", "r²SCAN puts the filled d bands of Au too high, so any transitions from them begin too low, in a true metal by some tenths of an eV.", "The lowest plasmon is taken as the first energy at which ε₁ rises through zero with an ε₂ under 2, or under 5 if that zero is sharp. The strongest peak of energy loss can lie far higher. Over 8 eV ε₁ often grazes zero, so the plasmon can be many eV wide, and another zero could have counted. Its energy hasn't been tested against measurement."], "values": {"unscreened_plasma_energy_of_free_electrons_eV": 2.91, "least_unscreened_plasma_energy_over_polarisations_eV": 2.66, "polarisation_of_plasmon_and_onset": "along c", "lowest_plasmon_eV": 10.01, "interband_onset_eV": null, "reflectance_percent": {"450 nm": 60, "550 nm": 59, "633 nm": 61, "650 nm": 61}, "permittivity_at_633_nm": {"ε1": -1.7, "ε2": 30}, "interband_ε2": {"0.5 eV": 31, "0.75 eV": 35, "1 eV": 33, "1.25 eV": 30, "1.5 eV": 27, "2 eV": 29, "3 eV": 13, "5 eV": 5.4}, "plasmonic_quality_−ε1/ε2_at_633_nm": 0.06, "colour_CIELAB": {"L*": 81, "a*": 2, "b*": 0, "C*": 2}, "sunlight_absorbed_by_an_opaque_piece_percent": 42, "daylight_through_a_10_nm_film_percent": 18, "width_of_hyperbolic_range_eV": 0.0, "absorption_of_a_small_sphere_in_water_um2_per_um3": {"400 to 700 nm": 13, "700 to 1350 nm": 3.9}, "mean_interband_ε2_from_800_to_2500_nm": 32}, "structure": {"cell": {"a": 8.929, "c": 4.764}, "sites": [["Ba", "2a", 0, 0, 0], ["Au", "8h", 0.1951, 0.3304, 0], ["Al", "8h", 0.1139, 0.6064, 0]], "relaxed_in": "r²SCAN", "starting_structure": "a calculated one from the Alexandria database"}, "ground_state": {"method": "r²SCAN", "program": "dft", "energy_above_hull_meV_per_atom": 0, "magnetic_order": "none"}, "notes_on_the_results": {"notes": ["The free electrons' plasma energy is 2.91 eV (2.7 across c and 3.4 along c). The plasmon is given for light polarised along c, where the crystal conducts best. That polarisation's ε₁ first rises through zero at 0.38 eV, but with an ε₂ of 63 that is too damped to count as a plasmon. The lowest zero that is sharp, or has little loss, is the plasmon at 10.01 eV.", "Up to 8 eV, the mean ε₂ of the transitions between bands has local peaks of 36 at 0.8 eV and 32 at 1.8 eV. For light polarised along c, the ε₂ of the transitions between bands is already over 1 at 0.3 eV, the lowest energy that is looked at, so no onset is given. A clear window, in which it stays under 1 just above the plasmon, is looked for only where the plasmon lies under 5 eV.", "At 633 nm, by axis, ε is 1.7 + 29i across c and −8.6 + 33i along c. Depending on the polarisation, it reflects 59% across c and 66% along c, a contrast of 8 points by the unrounded values.", "The absorption of a small sphere of it in water has no strong, clear peak between 0.5 and 5 eV, but rises to 98 μm² per μm³ by 5 eV. The sphere's plasmon needs ε₁ near −3.5 and a small ε₂.", "From 1.77 eV to 2.02 eV, ε₁ is negative for one polarisation and positive for another. But to count as hyperbolic it has to be larger in size than ε₂ in both, and no such range is 0.05 eV wide. Within that stretch it comes nearest at 1.89 eV, where ε is 4.9 + 30i across c and −5.6 + 36i along c."]}, "run_times": {"this_property": ["r²SCAN single point with independent-particle optics (9 atoms, 320 k-points, 80-point k-mesh for the optics, 110 bands, k·p interpolation between the k-points): 52 s on 4 vCPUs (AMD EPYC)."]}}